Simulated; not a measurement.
{"formula": "Cu2ZnGeSe2S2", "space_group": "Pmn2_1", "property": "point defect", "of": {"defect": "Sb on Ge's site"}, "method": {"name": "r²SCAN supercell at one k-point, searched from several starting structures in PBEsol, corrected for its size, and set against HSE06's band edges", "program": "VASP 6.6.1, with our DFT code for the band edges and the permittivity, and pydefect 0.10.1 for the correction"}, "notes": ["Charges from +1 to −1 were calculated, in a supercell of 64 atoms whose images lie 12.0 Å apart. There, at one mean-value k-point, away from Γ, VASP relaxed nine defect structures with PBEsol, and then, with r²SCAN, the best at each charge that the defect held. A relaxation stops, often at its first step in the second functional, once it is predicted to gain under 4 meV more in the first or 8 meV in the second, and that gain is counted. One that runs out of steps may have up to 50 meV left. The size correction (after Kumagai and Oba) uses a static permittivity of 10.4 to 11.2 by axis.", "The remaining notes are on the crystal's structure and ground state.", "r²SCAN puts Cu's and Ag's filled d levels too high, so such a compound's gap is typically 0.6 to 1.1 eV too narrow, and can close."], "caution": "Some of these results are doubtful; see the notes after them.", "values": {"host_band_gap_eV": 1.45, "stable_charges": [1, 0, -1], "transition_levels": [{"charges": "+1/0", "above_valence_band_eV": 0.61, "below_conduction_band_eV": 0.84}, {"charges": "0/-1", "above_valence_band_eV": 1.08, "below_conduction_band_eV": 0.37}], "formation_energy_with_fermi_level_at_valence_band_top_eV": {"+1": 0.81, "0": 1.42, "-1": 2.5}, "formation_energy_with_fermi_level_in_mid_gap_eV": 1.42, "growth_for_these_energies": {"favours_the_defect": "most", "chemical_potentials_from_elements_at_0_K_eV": {"Sb": -0.03, "Ge": 0.0}, "in_equilibrium_with": ["the phases into which the crystal would decompose, in its place", "elemental Ge", "solid GeSe₂ from the Materials Project", "solid GeSbSe (structure by analogy)"]}, "unpaired_electrons": {"+1": 0, "0": 1, "-1": 0}, "capture_of_a_carrier": {"charge_before": 1, "captures": "electron", "zero_phonon_line_eV": 0.84, "relaxation_energy_eV": 0.22, "mean_phonon_energy_meV": 32, "huang_rhys_factor": 6.8, "classical_barrier_to_nonradiative_capture_eV": 0.45, "emission_peak_if_radiative_eV": 0.62, "emission_width_at_300_K_eV": 0.26}}, "structure": {"cell": {"a": 7.672, "b": 6.646, "c": 6.309}, "sites": [["Cu", "4b", 0.249, 0.1895, 0], ["Zn", "2a", 0, 0.3541, 0.485], ["Ge", "2a", 0, 0.6616, 0.9889], ["Se", "4b", 0.2479, 0.8385, 0.1195], ["S", "2a", 0, 0.3431, 0.1126], ["S", "2a", 0, 0.6768, 0.6288]], "relaxed_in": "r²SCAN", "starting_structure": "a calculated one from the Materials Project"}, "ground_state": {"method": "r²SCAN", "program": "our DFT code", "energy_above_hull_meV_per_atom": 7, "magnetic_order": "none"}, "notes_on_the_results": {"notes": ["Aligned by the mean electrostatic potential, HSE06's valence-band top lies 0.63 eV below r²SCAN's, and its conduction-band bottom 0.19 eV above r²SCAN's, whose gap is 0.64 eV with the supercell's settings. Unless it is said below, a deep level stays put while those edges move, so its depth changes by that edge's shift.", "At a charge of +1, it has 2 S at 2.42 to 2.45 Å and 2 Se at 2.55 Å, where Ge had 2 S at 2.26 Å and 2 Se at 2.38 Å. At a charge of 0, with one unpaired electron and 67% of the atoms' spin on two S, two Se and one Sb, it has 2 S at 2.52 to 2.56 Å and 2 Se at 2.65 Å, where Ge had 2 S at 2.26 Å and 2 Se at 2.38 Å. At a charge of −1, it has 2 S at 2.57 Å and 2 Se at 2.71 Å, where Ge had 2 S at 2.26 Å and 2 Se at 2.38 Å.", "These energies put the crystal 7 meV per atom above its competing phases of other formulas, which is within the functional's error, so it is taken as level with them, which narrows the chemical potentials' range or fixes them.", "At a charge of +1 the defect can capture an electron from the conduction-band bottom, which frees 0.84 eV. The atoms then move, by 1.9 amu^½ Å in mass-weighted distance, and give 0.22 eV to phonons, so the emission peaks at 0.62 eV. Of that relaxation, 0.04 eV is the correction for the cell's size, mostly for the ions' polarisation beyond it. The motion and its forces are only those within the cell. By the forces that set off that motion, the phonons' mean energy is 32 meV, and so the Huang–Rhys factor is 6.8. That makes the band 0.20 eV wide at half its height in the cold, and 0.26 eV at 300 K. The two states' parabolas cross 0.45 eV up, which is the classical barrier to capture without light. Any error in HSE06's gap passes into these energies. Stiff modes rule the phonons' mean energy, so the Huang–Rhys factor is a lower bound. In our tests in GaN, this method's emission peaks were 0.15 to 0.9 eV too low.", "The level (+1/0) lies inside r²SCAN's own valence band, and would leave the gap if it moved with that edge to HSE06's. Only the nearest neighbours are listed, so longer bonds may be left out.", "The remaining notes are on the crystal's structure and ground state.", "Learned potentials relaxed some other structures of this formula and put them higher, and DFT didn't calculate them, so one may still be lower."], "on_the_method": {"known_error": "Twenty donors' levels were 0.15 eV from measured ones on average, but the seven deeper than 0.1 eV were 0.4 off and the worst 1.4; formation energies were 0.5 eV off for Schottky and Frenkel pairs, nearly all in halides, and a like calculation of neutral oxygen vacancies was 0.8 eV off."}}, "run_times": {"this_property": ["Our DFT code, r²SCAN single point (16 atoms, 36 k-points): 24 s on 4 vCPUs (Intel Xeon Platinum 8488C).", "Our DFT code, HSE06 single point (16 atoms, 54 k-points): 2.1 min on 16 vCPUs (Intel Xeon).", "Our DFT code, r²SCAN single point with band energies (16 atoms, 64 k-points, bands at 4 k-points): 47 s on 4 vCPUs (Intel Xeon Platinum 8259CL).", "Our DFT code, r²SCAN DFPT Γ-point phonons, permittivity and Born charges with their ground state (16 atoms, 120 k-points, further k-points of its own for the field's response): 3.0 min on 16 vCPUs (AMD EPYC).", "pydefect, finite-size charge corrections, 9 runs: 2 to 3 s each on 4 vCPUs, summing to 21 s.", "Its runs, timed or not, include those on the perfect crystal, and any on an element, but not those behind its hull of competing phases."]}}